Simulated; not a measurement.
{"formula": "ZnSnO3", "space_group": "R3c", "property": "vacancy", "of": {"defect": "O vacancy", "charge": 0}, "method": {"name": "r²SCAN supercell, relaxed in a fixed cell", "program": "our DFT code", "known_error": "In 25 pure metals the vacancy's energy was 0.3 eV from the measured one on average and up to 1.1 eV off, and O's in twelve oxides 0.8 eV and up to 1.9; no alloy or metallic compound was checked, and of magnetic compounds only two oxides, whose O vacancies were 0.3 and 0.9 eV too high."}, "notes": ["It is in a supercell of 80 atoms that repeats every 10.5 Å.", "In the compound the chemical potential of O is at most its element's, and wherever it is lower, the vacancy costs less by as much.", "Only the neutral defect was calculated, though in a crystal with a gap a charged one may cost less.", "The values leave out spin–orbit coupling.", "The remaining notes are on the crystal's structure and ground state.", "The gap of an oxide of Zn, Cd, In or tetravalent Sn in r²SCAN is often half the real one."], "caution": "The crystal's structure or ground state is in some doubt; see the notes after the results.", "structure": {"cell": {"a": 5.27, "c": 14.02}, "sites": [["Zn", "6a", 0, 0, 0], ["Sn", "6a", 0, 0, 0.2179], ["O", "18b", 0.0358, 0.3569, 0.2876]], "relaxed_in": "r²SCAN", "starting_structure": "a calculated one from the Materials Project"}, "values": {"formation_energy_with_its_atom_put_in_its_element_eV": 4.32, "the_same_with_no_atom_moved_eV": 4.65, "element_as": "O₂ molecules", "change_of_net_moment_muB": 0.0}, "ground_state": {"method": "r²SCAN", "program": "our DFT code", "energy_above_hull_meV_per_atom": 32, "magnetic_order": "none"}, "notes_on_the_results": {"notes": ["Relaxing moves the nearest atoms: 2 Zn by 0.10 Å outwards on average; 2 Sn by between 0.30 Å inwards and 0.03 Å outwards.", "The crystal's gap in r²SCAN is 2.00 eV, and the vacancy leaves 2.0 electrons in it, about 1.1 eV above the valence band (from 0.8 to 1.2 eV in this cell).", "A learned potential (PET-OMat) gave DFT its first guess, and found no other low minimum by pushing the atoms around this vacancy. From the undistorted crystal, DFT reached the same energy.", "The remaining notes are on the crystal's structure and ground state.", "Only estimates put some other structures of this formula higher, so one may still be lower. They rest partly on a stored DFT result in VASP's r²SCAN+rVV10, shifted by a fit to the scale of our DFT code's r²SCAN, and partly on a structure that a learned potential relaxed, and DFT didn't."]}, "run_times": {"this_property": ["The learned potential PET-OMat, relaxations of a supercell with a vacancy (79 atoms, 1 defect position): 52 s on 16 vCPUs (AMD EPYC).", "Our DFT code, r²SCAN relaxation in a fixed cell, 3 runs (9 k-points): from 35 s (80 atoms, 5 steps) to 46 s (79 atoms, 9 steps) on 16 vCPUs (AMD EPYC), summing to 2.0 min.", "Our DFT code, r²SCAN single point, 6 runs (79 atoms): from 24 s (9 k-points) to 52 s (9 k-points, spin-polarised) on 16 vCPUs (AMD EPYC), summing to 3.9 min.", "Our DFT code, r²SCAN single point, 2 runs (10 atoms): 4 s (72 k-points) and 7 s (128 k-points) on 4 vCPUs (Intel Xeon 6975P-C).", "Together these used 1.8 vCPU-hours.", "Its runs, timed or not, include those on the perfect crystal, but not any shared ones behind its element's energy."]}}